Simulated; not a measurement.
{"formula": "Mg2PdCuGe2", "space_group": "Ibam", "property": "electric field gradients and quadrupole couplings", "method": {"name": "r²SCAN", "program": "our DFT code", "known_error": "In our tests on 74 crystals, 83 quadrupole couplings of various elements lay typically 10% from the measured ones, and within 25% four times in five, though small ones can be far off."}, "notes": ["The gradients are for atoms at rest. Vzz is the tensor's principal value of largest size. A coupling is the size of eQVzz/h, for the isotope's tabulated quadrupole moment Q (Stone, IAEA, INDC(NDS)-0833, 2021).", "The gradient at Pd is what is left of large parts that cancel. In our repeats of gradients over 0.3 × 10²¹ V/m² that passed our other checks, our DFT code's and VASP's sizes differed by over a quarter at 3 of 36 sites of Pd and 12 of 55 of Pt."], "caution": "Some of these results are doubtful; see the notes after them.", "structure": {"cell": {"a": 5.697, "b": 12.497, "c": 5.746}, "sites": [["Mg", "8j", 0.2442, 0.1589, 0], ["Pd", "4a", 0, 0, 0.25], ["Cu", "4b", 0.5, 0, 0.25], ["Ge", "8j", 0.2389, 0.3769, 0]], "relaxed_in": "r²SCAN", "starting_structure": "a calculated one from the Alexandria database"}, "values": {"sites": {"Mg": {"Vzz_1e21_V_per_m2": -1.05, "asymmetry": 0.09, "isotope": "25Mg", "quadrupole_coupling_size_MHz": 5.07, "highest_NQR_line_MHz": 1.52}, "Pd": {"Vzz_1e21_V_per_m2": -2.52, "asymmetry": 0.24, "isotope": "105Pd", "quadrupole_coupling_size_MHz": 40.2, "highest_NQR_line_MHz": 11.9}, "Cu": {"Vzz_1e21_V_per_m2": -1.52, "asymmetry": 0.15, "Vzz_axis": "along a", "isotope": "63Cu", "quadrupole_coupling_size_MHz": 8.08, "highest_NQR_line_MHz": 4.06}, "Ge": {"Vzz_1e21_V_per_m2": -4.0, "asymmetry": 0.31, "isotope": "73Ge", "quadrupole_coupling_size_MHz": 19.0, "highest_NQR_line_MHz": 3.14}}}, "ground_state": {"method": "r²SCAN", "program": "our DFT code", "energy_above_hull_meV_per_atom": 39, "magnetic_order": "none"}, "notes_on_the_results": {"notes": ["At Cu, a coarser mesh of k-points changes the gradient by 7%.", "By Löwdin's projections, Cu's d orbitals hold 9.74 electrons, and dxy + dx²−y² − (dxz + dyz)/2 − dz² is −0.02, with z along the axis of Vzz. These counts move charge from anions to cations, so they compare only between sites with like neighbours, and to about 0.03 electron. A positive imbalance makes Vzz more positive, but uneven p orbitals, which aren't counted, often outweigh it.", "At Mg, Pd and Ge, a coarser mesh of k-points may change the gradient by up to a quarter, or by 0.04 × 10²¹ V/m² where it is small."]}, "run_times": {"this_property": ["Our DFT code, r²SCAN single point with electric field gradients (12 atoms, 972 k-points): 20 s on 16 vCPUs (AMD EPYC).", "Our DFT code, r²SCAN single point with electric field gradients (12 atoms, 432 k-points): 31 s on 4 vCPUs (AMD EPYC).", "Our DFT code, r²SCAN single point (12 atoms, 432 k-points): 47 s on 4 vCPUs (AMD EPYC).", "Together these used 11 vCPU-minutes."]}}